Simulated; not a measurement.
{"formula": "Ce6Mg23Sn", "space_group": "Fm-3m", "property": "optical response and colour of a metal", "method": {"name": "r²SCAN", "program": "dft", "known_error": "In our tests on 21 metals, its reflectance near 633 nm missed the measured one by 4 percentage points in the median, but by 19 to 28 in copper, TiN and AuAl₂, and in an earlier test by 38 in VN."}, "notes": ["The spectrum is that of independent particles, without local fields or spin–orbit coupling. The free electrons' damping isn't calculated, but taken as 0.1 eV. The transitions between bands are smeared by 0.1 eV, and their lifetimes, which would smooth peaks and dips, are left out.", "A reflectance is a flat surface's at normal incidence, and the colour is that of its mirror reflection in daylight. They and ε are means over polarisations. The film is free-standing and has that mean ε, and the sunlight is AM1.5G. The sphere is far smaller than the wavelength, and a value for a range is a mean over photon energy. The dip is the lowest clear local minimum from 390 to 750 nm, and its place is only rough.", "These are the figures of the magnetic order that is given, and can change much with that order. The plasma energy and colour can be far off if the moments are false. Correlation, which makes the electrons of a narrow f band heavier, is left out, so the real plasma energies are probably lower. r²SCAN misplaces the f levels of Ce, so the transitions from or to them are unreliable.", "The lowest plasmon is taken as the first energy at which ε₁ rises through zero with an ε₂ under 2, or under 5 if that zero is sharp. The strongest peak of energy loss can lie far higher. Over 8 eV ε₁ often grazes zero, so the plasmon can be many eV wide, and another zero could have counted. Its energy hasn't been tested against measurement.", "The remaining notes are on the crystal's structure and ground state.", "r²SCAN leaves the 4f electron of trivalent Ce at the Fermi level, which can make an insulator a metal. A partly filled 4f shell has several states in r²SCAN, and a calculation can end in one that is up to 0.1 eV per atom above the lowest.", "r²SCAN can give a metal moments that are too large, or that the real one lacks, and can choose the wrong order."], "caution": "The crystal's structure or ground state is in some doubt; see the notes after the results.", "values": {"unscreened_plasma_energy_of_free_electrons_eV": 1.85, "lowest_plasmon_eV": 11.12, "interband_onset_eV": null, "reflectance_percent": {"450 nm": 61, "550 nm": 60, "633 nm": 59, "650 nm": 60}, "permittivity_at_633_nm": {"ε1": -6.0, "ε2": 18}, "dip_in_reflectance": {"wavelength_nm": 610, "reflectance_percent": 59}, "interband_ε2": {"0.5 eV": 100, "0.75 eV": 73, "1 eV": 43, "1.25 eV": 33, "1.5 eV": 23, "2 eV": 18, "3 eV": 12, "5 eV": 2.9}, "plasmonic_quality_−ε1/ε2_at_633_nm": 0.33, "colour_CIELAB": {"L*": 82, "a*": -1, "b*": 0, "C*": 1}, "sunlight_absorbed_by_an_opaque_piece_percent": 35, "daylight_through_a_10_nm_film_percent": 24, "absorption_of_a_small_sphere_in_water_um2_per_um3": {"400 to 700 nm": 17, "700 to 1350 nm": 5.0}, "mean_interband_ε2_from_800_to_2500_nm": 51}, "structure": {"cell": {"a": 14.632}, "sites": [["Ce", "24e", 0.2837, 0, 0], ["Mg", "4a", 0, 0, 0], ["Mg", "24d", 0, 0.25, 0.25], ["Mg", "32f", 0.1234, 0.1234, 0.1234], ["Mg", "32f", 0.33, 0.33, 0.33], ["Sn", "4b", 0.5, 0.5, 0.5]], "relaxed_in": "r²SCAN", "starting_structure": "a measured one from the Crystallography Open Database"}, "ground_state": {"method": "r²SCAN", "program": "dft", "energy_above_hull_meV_per_atom": 0, "magnetic_order": "ferrimagnetic", "kind_of_order_is_decided_in_this_method": false}, "notes_on_the_results": {"notes": ["The mean ε₁ first rises through zero at 0.32 eV, but with an ε₂ of 135 that is too damped to count as a plasmon. The lowest zero that is sharp, or has little loss, is the plasmon at 11.12 eV.", "The mean ε₂ of the transitions between bands is already over 1 at 0.3 eV, the lowest energy that is looked at, so no onset is given. A clear window, in which it stays under 1 just above the plasmon, is looked for only where the plasmon lies under 5 eV.", "The absorption of a small sphere of it in water has no strong, clear peak between 0.5 and 5 eV, but rises to 182 μm² per μm³ by 5 eV. The sphere's plasmon needs ε₁ near −3.5 and a small ε₂.", "The remaining notes are on the crystal's structure and ground state.", "The magnetic order is undecided, since the lowest states are too close to rank with confidence.", "A further run with spin–orbit coupling ended with markedly other moments than the ground state's, which may or may not be the coupling's doing."]}, "run_times": {"this_property": ["r²SCAN single point with independent-particle optics, with its SCF unconverged (30 atoms, 128 k-points, 286 empty bands, spin-polarised): 33 min on 16 vCPUs (AMD EPYC).", "r²SCAN single point with independent-particle optics (30 atoms, 128 k-points, 286 empty bands, k·p interpolation between the k-points, spin-polarised): 4.7 h on 16 vCPUs (AMD EPYC).", "Together these used 84 vCPU-hours."]}}